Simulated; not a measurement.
{"step": "Mo(NH2)Cl3* → Mo(NH2)Cl2* + Cl*", "face": "β-Mo₂N(001)", "about": "Part of a network of reactions for the thermal atomic layer deposition of Mo2N on itself. The slab was cut from the crystal at rev-vdW-DF2's lattice (a = 4.244, c = 7.987 Å), and is 10.3 Å thick, with its lowest 67% of atoms held and Mo and N outermost. In rev-vdW-DF2 it had the lowest surface energy of 12 endings with the film's own formula, of 8 low-index faces that aren't polar, each in its smallest cell. In rev-vdW-DF2's tests of this slab with Cl, CO and an adatom, a finer k-mesh than the energies' moved an energy of adsorption by up to 0.03 eV (1.3%), a wider cell (where the site was the same) by 0.01 eV (0.4%), and more held layers by 0.01 eV (0.6%), where the percentages are of those energies' mean size. In rev-vdW-DF2 3.5% of the bulk crystal's phonon modes are imaginary, down to 125i cm⁻¹, so it may distort, though this slab didn't. By that functional's static energies this ending would take up more N wherever the film is stable, so a lone fragment here binds to a face that would probably be partly covered. Vibrations are taken on a rigid slab, so by the reduced mass the stretch of a bond to one of its N, other than H's, can be a quarter or more too low. The film is taken to be this form of the crystal, though it may grow in another, or be amorphous.", "method": "Plane-wave PAW DFT in our DFT code. rev-vdW-DF2 made the structures and vibrations, from starts that learned potentials proposed, and r²SCAN+rVV10, optB88-vdW and RPBE are single points on those structures. optB88-vdW is close kin to rev-vdW-DF2, so their agreement shows little, and RPBE has no dispersion, so it binds large fragments too weakly. A star marks what is adsorbed. Each fragment is alone in its cell on a clean face, where a film that grows is crowded and rough. Energies are electronic, with no zero-point energy unless they say so. The slab is Mo72N36, with its lowest 72 atoms held, in a cell of 1.08 nm² by 25 Å, with a dipole correction. Its k-mesh is 2×2 shifted for structures and 3×3 shifted for energies, which are extrapolated from a Gaussian smearing of 0.2 eV. Each energy had a search for lower electronic states. rev-vdW-DF2's also tested for a magnet, and the other methods have spin only where it found one. Wavenumbers are with the slab held still, so by the reduced mass the stretch of a bond to one of its atoms is too low, by up to about half where that atom is much the lighter. Reactants and products are each at their lowest found, and apart, from runs that aren't among those timed here. Atoms count as bonded within 1.22 times the sum of their covalent radii plus 0.1 Å, and hollows of different stacking aren't told apart.", "search": "The learned potential PET-MAD began 18 scans and 40 guesses with the bonds half made, and refined the lowest, which it also tried at 24 other places. Another learned potential climbed from 32 copies of the lowest tops. DFT tried 4 of the lowest paths, and a lower one may exist. Moves between sites and conformers are taken to be faster than the step. One calculator jumped between all these structures, which is the likely cause of any warning on its trajectory's energy.", "known_errors": ["Against 15 barriers of small molecules on Ru, Rh, Ir and NiAl, derived from measurements (three are those of functionals that match molecular beams, one of them RPBE), the mean absolute error was 0.41 eV (46% of the mean size) in rev-vdW-DF2, 0.50 (55%) in r²SCAN+rVV10, 0.35 (39%) in optB88-vdW and 0.16 (18%) in RPBE. On average rev-vdW-DF2 put the 7 from the gas 0.56 eV (77%) too low, the 5 splittings on the surface 0.29 eV (31%) too low and the 3 recombinations 0.28 eV (22%) too high. In rev-vdW-DF2, 29 differences between them of over 0.2 eV (0.87 on average) were 58% off, and 86% had the right sign. So rev-vdW-DF2 missed our pass mark (0.2 eV and 25%, with differences under 50% off and 85% right in sign). RPBE met it. Trends between faces are barely tested. No measured case had a halogen, a precursor or a large ligand, or was on Mo or a silicide.", "In all 26 whole reactions that were checked against tabulated enthalpies (of metal halides, carbonyls and RuO₄), all four methods put the way from the gaseous precursor to the film too far uphill, by a mean 1.6 to 1.9 eV a molecule (47% to 57% of the mean size). Their spread doesn't show this error, and how it's shared among the steps is unknown.", "A random 162 steps were searched again on PET-MAD alone, about three times as hard and from another seed. In rev-vdW-DF2 its top was over 0.1 eV lower (about 14% of a typical barrier) in 24, and that much higher in 11. Only 10 of the lower ones were converged saddles that lead to the products, and those were at most 0.5 eV lower.", "As a test of the program alone, VASP made r²SCAN+rVV10 single points on the same structures for 1099 steps of smaller fragments without spin. Its barriers differed from our DFT code's by a mean 0.004 eV (0.6% of their mean size), and by at most 0.03."], "outcome": "The top is a saddle that was converged on DFT's forces, with a negative curvature along its mode. DFT relaxations from its two sides gave the structures before and after it. Those could stop at 0.05 eV/Å, so either may be a shelf and no true minimum.", "top_above_the_reactants_eV": {"rev-vdW-DF2": 0.49, "r²SCAN+rVV10": 0.73, "optB88-vdW": 0.44, "RPBE": 0.54, "range": "0.29 eV, 53% of their mean size (0.29 eV without RPBE)"}, "reaction_energy_eV": {"rev-vdW-DF2": 0.15, "r²SCAN+rVV10": 0.38, "optB88-vdW": 0.11, "RPBE": 0.17, "range": "0.27 eV, 133% of their mean size (0.27 eV without RPBE)", "signs": "agree"}, "rates": {"about": "By transition-state theory, at kT/h over the highest in free energy of the top and the two sides, with no tunnelling, diffusion or count of equivalent paths. Where two fragments meet, a constant is per site, and is to be multiplied by both coverages. The adsorbate's atoms vibrate harmonically on a rigid slab, with imaginary modes and those under 50 cm⁻¹ raised to that, which understates the entropy of what is loosely bound.", "°C": [200, 300, 400], "forward": {"rev-vdW-DF2_zero_point_change_to_the_top_eV": -0.02, "rev-vdW-DF2_prefactor_over_the_top_at_300_°C_per_s": "6.1e+12", "log10_rate_constant_per_s": {"rev-vdW-DF2": [7.8, 8.7, 9.3], "r²SCAN+rVV10": [5.3, 6.6, 7.6], "optB88-vdW": [8.4, 9.2, 9.7], "RPBE": [7.3, 8.3, 9.0], "range": [3.1, 2.6, 2.1], "range_without_RPBE": [3.1, 2.6, 2.1]}}, "backward": {"rev-vdW-DF2_zero_point_change_to_the_top_eV": 0.0, "rev-vdW-DF2_prefactor_over_the_top_at_300_°C_per_s": "1.9e+12", "log10_rate_constant_per_s": {"rev-vdW-DF2": [8.7, 9.3, 9.8], "r²SCAN+rVV10": [8.6, 9.2, 9.7], "optB88-vdW": [8.8, 9.4, 9.8], "RPBE": [8.4, 9.1, 9.6], "range": [0.4, 0.3, 0.2], "range_without_RPBE": [0.2, 0.2, 0.1]}}}, "in_rev-vdW-DF2": {"apart": {"Mo(NH2)Cl3*": "Mo to 4 Mo; Cl to 1 Mo (×3); N to 1 Mo", "Mo(NH2)Cl2*": "Mo to 4 Mo; Cl to 1 Mo (×2); N to 1 Mo", "Cl*": "Cl to 2 Mo"}, "along_the_path": {"before": {"eV_against_the_top_on_the_structures_mesh": -0.46, "parting_Mo1–Cl3_Å": 2.4, "bonded": "Mo to 4 Mo; Cl to 1 Mo (×3); N to 1 Mo"}, "top": {"eV_against_the_top_on_the_structures_mesh": 0.0, "parting_Mo1–Cl3_Å": 2.94, "bonded": "Mo to 4 Mo; Cl to 1 Mo (×2); Cl to 2 Mo; N to 1 Mo"}, "after": {"eV_against_the_top_on_the_structures_mesh": -0.22, "parting_Mo1–Cl3_Å": 3.75, "bonded": "Mo to 4 Mo; Cl to 1 Mo (×2); Cl to 2 Mo; N to 1 Mo"}}, "at_the_top": {"bonds_to_the_slab_Å": {"Mo1–Mo(s)": [2.38, 2.81, 2.89, 3.15], "Cl2–Mo(s)": [2.49], "Cl3–Mo(s)": [2.58, 2.75], "Cl4–Mo(s)": [2.48], "N5–Mo(s)": [2.15]}, "own_bonds_Å": {"Mo1–Cl2": 2.44, "Mo1–Cl3": 2.94, "Mo1–Cl4": 2.58, "Mo1–N5": 2.08, "N5–H6": 1.03, "N5–H7": 1.02}, "bader_charge_e": -1.32, "bader_charges_e": {"Mo1": 0.93, "Cl2": -0.59, "Cl3": -0.62, "Cl4": -0.59, "N5": -1.18, "H6": 0.36, "H7": 0.37}, "work_function_eV": {"clean": 4.15, "with_it": 4.3}, "d_band_centre_of_the_bonded_atoms_when_clean_eV": -0.31, "largest_move_of_a_slab_atom_Å": 0.28, "wavenumbers_cm-1": "104i 87 89 94 123 147 162 187 203 212 219 232 287 401 529 642 730 744 1481 3307 3405", "structure_Å": "Mo1 0.00 0.00 1.68; Cl2 1.60 -1.76 2.24; Cl3 1.58 2.47 1.97; Cl4 -1.75 -1.80 2.26; N5 -1.61 1.30 1.91; H6 -1.40 2.25 2.22; H7 -2.40 0.93 2.46; Mo(s) 1.13 1.06 -0.14; Mo(s) -1.75 -1.82 -0.21; Mo(s) -1.80 1.05 -0.21; Mo(s) 1.19 -1.82 -0.22; Mo(s) 1.27 4.07 -0.24"}}, "doubts": ["Some of these results are doubtful; see the notes after them."], "notes_on_the_results": {"doubts": ["Mo(NH2)Cl3* has a moment in r²SCAN+rVV10 that differs from rev-vdW-DF2's by over 2 μB, so that energy may include the slab's own magnetism."]}, "run_times": ["a search for a fragment's poses with the learned potential PET-MAD (115 atoms): 879 s on 16 vCPUs (Intel Xeon).", "a search for a step's saddles with the learned potential PET-MAD (115 atoms): 637 s on 16 vCPUs (AMD EPYC).", "rev-vdW-DF2 search for a saddle and its ends in our DFT code, with the learned potential PET-MAD choosing the steps, 2 runs (115 atoms): 663 to 3,473 s each on 16 vCPUs (AMD EPYC, Intel Xeon).", "rev-vdW-DF2 relaxation of a slab in our DFT code (108 atoms): 56 s on 16 vCPUs (AMD EPYC).", "rev-vdW-DF2 single point on a slab in our DFT code, with a search for lower electronic states, 2 runs (108 atoms): 35 to 473 s each on 16 vCPUs (AMD EPYC, Intel Xeon).", "r²SCAN+rVV10 single point on a slab in our DFT code, with a search for lower electronic states, 2 runs (108 to 115 atoms): 290 to 332 s each on 16 vCPUs (AMD EPYC, Intel Xeon).", "optB88-vdW single point on a slab in our DFT code, with a search for lower electronic states, 2 runs (108 to 115 atoms): 218 to 247 s each on 16 vCPUs (Intel Xeon).", "RPBE single point on a slab in our DFT code, with a search for lower electronic states, 2 runs (108 to 115 atoms): 180 to 215 s each on 16 vCPUs (Intel Xeon).", "searches for saddles and their ends with a learned potential, and not DFT (115 atoms): 25 s on one shared H100.", "rev-vdW-DF2 single point on a slab in our DFT code, with a search for lower electronic states (115 atoms): 195 s on 32 vCPUs (AMD EPYC).", "rev-vdW-DF2 force constants of an adsorbate by finite differences in our DFT code, 2 runs (115 atoms): 592 to 1,631 s each on 16 vCPUs (AMD EPYC, Intel Xeon)."]}